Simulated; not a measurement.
{"title": "Diffusion of Sb through HfN, by N vacancies", "series": ["Guests in HfN, on the N site", "Sb in conducting nitrides, on a non-metal's site"], "method": "Plane-wave PAW DFT in our DFT code, in a neutral periodic cell of the ideal crystal, of fixed size, at 0 K, with no zero-point energy or spin–orbit coupling. The learned potential PET-OMat-S 1.0 proposed starting structures, and gives none of the values. r²SCAN relaxed them with quicker settings: a 2×2×2 k-mesh, a smearing of 0.2 eV, coarser grids, larger cores for a host's late metals, and plane waves that fade out around 390 eV. r²SCAN's energies are single points at those structures, on a 6×6×6 mesh (interpolated from a coarser one) with that cutoff at 510 eV and a search for lower electronic and magnetic states, and are extrapolated from a smearing of 0.1 eV to none. PBEsol, RPBE and optB86b-vdW gave single points on the coarse mesh, with spin only where r²SCAN has moments and with those structures stretched to each one's own lattice, and take r²SCAN's correction for the mesh.", "search": "The potential found 4 forms and tried 61 paths between them. r²SCAN then made 5 relaxations, screened the saddles that could matter by single points, and made 4 climbing-image elastic bands, from bent starts. No saddle's vibrations were calculated. The search allows one vacancy, within 5.8 Å of the guest, and at most one host atom on a wrong site, so it leaves out clusters of vacancies. This is diffusion through the perfect lattice, while in a real film grain boundaries are often much faster.", "definitions": "The migration barrier is the highest saddle of the lowest path found on which the guest can travel without end, over the defect's lowest form. The pair has to travel as a whole, so the vacancy must also get round the guest, or leave it and come back. A binding energy is positive where the two attract. The activation energies are the highest saddle over the lone guest on its site, with and without the cost of making the vacancy, and hold at low temperature while few guests are paired. But where a vacancy costs less than the binding energy, most guests on these sites are paired in equilibrium, so the one with equilibrium vacancies counts from the pair, and equals the migration barrier. Clusters aren't allowed for. A guest that prefers another sort of site has to pay that difference too. A removed host atom goes to a reservoir at either of two limits. Each is where the host meets that pure element (hexagonal close-packed Hf; N₂ gas) or, if that comes first, where the other element's vacancies cost nothing. Each method has its own limits, which are named as in r²SCAN. These are outer bounds, which ignore antisites, the host's other compounds and any that the guest would form. A relaxation volume is by how much the defect would swell a free crystal, and directions are on the conventional cell's three axes.", "known_errors": "Against measurements, the main method's activation energies with equilibrium vacancies, taken at a pure element's chemical potential or midway between the two and not at these records' narrower limits, were 51% off on average (2.25 eV, and at worst 101% too high, for Mo in MoSi₂) for 10 cases in TiC, ZrC, NbC, NiAl, MoSi₂, TiSi₂, CoSi₂ and TiN, and 9 were too high. That misses our mark for the values. The other functionals erred alike. The cell's size and the search's limits explain a part. The rest, which wasn't tested, is probably that real samples are off stoichiometry, and diffuse by clusters of defects or along boundaries. So diffusion in a real film may be many decades faster. The barrier wasn't checked apart from the other terms. In tests, a final mesh 1.6 times as dense moved 9 barriers by 0.01 eV on average (0.4% of their size, and 0.03 eV at most), and 21 vacancies' formation energies by 0.03 eV on average (1.4% of their size, and 0.13 eV at most). Cells of twice the size moved 14 barriers by 0.09 eV on average (3.0% of their size, and 0.39 eV at most), and 12 vacancies' formation energies by 0.07 eV on average (2.3% of their size, and 0.29 eV at most). VASP in our DFT code's place moved 7 barriers by 0.01 eV on average (0.3% of their size, and 0.02 eV at most), and 4 vacancies' formation energies by 0.01 eV on average (0.3% of their size, and 0.02 eV at most). The search can miss a lower path or form. Of 53 routes that a test searched again, twice as hard and with other potentials, 4 ended with a saddle or a resting form over 0.1 eV lower, and 2 with one that much higher, by up to 23% of the barrier. Binding energies are less sure in proportion. The denser mesh moved 7 of them by 0.03 eV on average (9% of their size, and 0.06 eV at most), and the larger cells moved 10 by 0.04 eV (10%, and 0.14 eV at most).", "host": {"name": "HfN", "structure": "rock salt", "space_group": "Fm-3m (225)", "r²SCAN lattice constants, Å": [4.526, 4.526, 4.526], "r²SCAN bulk modulus, GPa": 282, "supercell": "128 sites, at least 12.8 Å from their images", "formation energy, eV per atom": {"r²SCAN": -1.88, "PBEsol": -1.88, "RPBE": -1.46, "optB86b-vdW": -1.88}, "r²SCAN mean Bader charges, e": {"Hf": 2.02, "N": -2.02}, "r²SCAN chemical potentials, in eV from the pure elements'": {"Hf-rich (where N vacancies cost nothing)": {"Hf": -0.43, "N": -3.33}, "N-rich (where Hf vacancies cost nothing)": {"Hf": -1.31, "N": -2.44}}}, "values": {"migration barrier, eV": {"r²SCAN": 3.21, "PBEsol": 3.28, "RPBE": 2.93, "optB86b-vdW": 3.25}, "vacancy's formation energy, eV": {"against pure N": {"r²SCAN": 3.33, "PBEsol": 3.4, "RPBE": 2.54, "optB86b-vdW": 3.44}, "Hf-rich (where N vacancies cost nothing)": {"r²SCAN": 0.0, "PBEsol": 0.0, "RPBE": 0.0, "optB86b-vdW": 0.0}, "N-rich (where Hf vacancies cost nothing)": {"r²SCAN": 0.89, "PBEsol": 1.9, "RPBE": 0.77, "optB86b-vdW": 1.66}}, "activation energy with equilibrium vacancies, eV": {"Hf-rich (where N vacancies cost nothing)": {"r²SCAN": 3.21, "PBEsol": 3.28, "RPBE": 2.93, "optB86b-vdW": 3.25}, "N-rich (where Hf vacancies cost nothing)": {"r²SCAN": 3.7, "PBEsol": 4.85, "RPBE": 3.36, "optB86b-vdW": 4.54}}, "binding energy of the lowest pair, eV": {"r²SCAN": 0.4, "PBEsol": 0.33, "RPBE": 0.33, "optB86b-vdW": 0.36}, "activation energy at a fixed concentration of vacancies, eV": {"r²SCAN": 2.81, "PBEsol": 2.96, "RPBE": 2.6, "optB86b-vdW": 2.88}, "r²SCAN binding energy of a pair 5.54 Å apart, partly with the quicker settings, eV": 0.03, "the path's highest hop that moves the guest": {"in which": "the guest moves 3.03 Å", "its top over the lowest pair, eV": {"r²SCAN": 3.05, "PBEsol": 3.09, "RPBE": 2.93, "optB86b-vdW": 3.1}}, "directions": "That barrier is for travel in all three dimensions.", "agreement": "r²SCAN, PBEsol, RPBE and optB86b-vdW put the migration barrier from 2.93 to 3.28 eV, a spread of 11% of r²SCAN's value."}, "rates": {"about": "Each is log₁₀ of a rate in s⁻¹, as ν exp(−E/kT) with that functional's energy. ν is 17 THz, the frequency in a sine-shaped well of the limiting hop's r²SCAN height, length and mass. That leaves out the entropy and the number of equivalent hops, which can add two or more decades, and an error of 0.1 eV is 0.75 decades at 400 °C.", "one pair's passages over the highest saddle": {"100 °C": {"r²SCAN": -30.2, "PBEsol": -31.1, "RPBE": -26.3, "optB86b-vdW": -30.6}, "400 °C": {"r²SCAN": -10.8, "PBEsol": -11.3, "RPBE": -8.7, "optB86b-vdW": -11.1}, "800 °C": {"r²SCAN": -1.8, "PBEsol": -2.2, "RPBE": -0.5, "optB86b-vdW": -2.0}}}, "the lowest form, in r²SCAN": {"form": "The guest is on a site of N, 0.14 Å from its centre. Empty site: N (4.4 Å from the guest).", "guest's nearest atoms' distances, Å": {"Hf": [2.55, 2.55, 2.55, 2.55, 2.57, 2.61], "N": [3.17, 3.17, 3.17, 3.17, 3.25, 3.26, 3.26, 3.26]}, "guest's Bader charge, e": -1.39, "guest's Bader volume, Å³": 22.0, "guest's moment, μB": 0.0, "relaxation volume, Å³": 22.8, "atoms around the guest (x y z from it, Å)": "Hf -0.15 2.54 0.00; Hf -0.15 0.00 2.54; Hf -0.16 0.00 -2.54; Hf -0.16 -2.54 0.00; Hf 2.57 0.00 0.00; Hf -2.61 0.01 0.01; N 2.15 0.00 -2.32; N 2.15 -2.32 0.00; N 2.16 0.00 2.32; N 2.16 2.32 0.00; N -0.13 -2.30 -2.30; N -0.13 2.30 2.30; N -0.13 2.30 -2.31; N -0.13 -2.31 2.30; N -2.42 0.00 -2.29; N -2.42 -2.29 0.00; N -2.42 2.30 0.00; N -2.42 0.00 2.30"}, "the highest saddle, in r²SCAN": {"on a hop in which": "an atom of N moves 1.82 Å", "that atom's nearest atoms' distances, Å": {"Hf": [1.96, 1.99, 2.05, 2.55]}, "guest's nearest atoms' distances, Å": {"Hf": [2.52, 2.53, 2.54, 2.59, 2.6, 2.63], "N": [3.03, 3.15, 3.25, 3.26]}, "guest's Bader charge, e": -1.49, "guest's Bader volume, Å³": 23.1, "guest's moment, μB": 0.0, "relaxation volume, Å³": 31.5, "atoms around the guest (x y z from it, Å)": "Hf -0.37 -2.46 0.35; Hf -0.13 0.36 -2.50; Hf 2.51 0.36 0.14; Hf -0.14 0.21 2.58; Hf -2.59 0.23 0.16; Hf -0.11 2.63 0.11; N 1.34 -2.64 -0.64; N 2.22 0.26 -2.22; N -2.40 0.21 -2.18; N 2.19 0.22 2.41; N -0.13 -2.12 2.49; N -2.52 -2.08 0.15; N 2.19 2.53 0.10; N -0.09 2.54 -2.19; N -2.40 0.20 2.41; N -2.39 2.49 0.11; N -0.10 2.50 2.41"}, "path": {"about": "Energies here are r²SCAN's with the quicker settings, over form A, which is the lowest with the final ones. These hops can be repeated without end, and each round advances the guest by 1.6 Å along [1 1 0] on average.", "forms": {"A": {"energy, eV": 0.0, "form": "The guest is on a site of N, 0.14 Å from its centre. Empty site: N (4.4 Å from the guest)."}, "B": {"energy, eV": 0.33, "form": "The guest is on a site of N, 0.08 Å from its centre. Empty site: N (3.1 Å from the guest)."}, "C": {"energy, eV": 2.91, "form": "The guest is on a site of N, 0.29 Å from its centre. Empty or shared sites: N (3.0 Å from the guest), N (3.0 Å from the guest). An atom of N (3.2 Å from the guest) lies off the sites, 1.96 Å from an atom of Hf."}}, "hops": [{"from": "B", "to": "C", "in which": "an atom of N moves 1.82 Å", "top, eV": 3.28}, {"from": "C", "to": "B", "in which": "an atom of N moves 1.82 Å", "top, eV": 3.28}, {"from": "B", "to": "B", "in which": "the guest moves 3.03 Å", "top, eV": 3.13}]}, "run_times": ["r²SCAN relaxation of the perfect supercell, in our DFT code (128 atoms): 129 s on 16 vCPUs (AMD EPYC).", "r²SCAN single points at the full cutoff, on the fine mesh with a search for lower electronic states, and on the coarse mesh, in our DFT code, 6 runs (127 to 128 atoms): 49 to 64 s each on one H100.", "single points in PBEsol, RPBE, optB86b-vdW, in our DFT code, 2 runs (127 to 128 atoms): 206 to 237 s each on 8 vCPUs (AMD EPYC).", "relaxations of a reference crystal or molecule in each functional, in our DFT code, 8 runs (2 to 6 atoms): 8 to 54 s each on 8 vCPUs (AMD EPYC).", "a search for forms and paths with the learned potential PET-OMat-S 1.0, which only proposes structures (127 atoms): 827 s on 8 vCPUs (Intel Xeon).", "a stretch of the search for the lowest path, which is many r²SCAN relaxations and elastic bands, in our DFT code (127 atoms): 121 s on one H100.", "single points in PBEsol, RPBE, optB86b-vdW, in our DFT code, 2 runs (127 to 128 atoms): 15 to 28 s each on one H100.", "a search for single sites' forms with the learned potential PET-OMat-S 1.0, which only proposes structures, 2 runs (127 to 128 atoms): 84 to 258 s each on 4 vCPUs (AMD EPYC, Intel Xeon).", "r²SCAN relaxations of one site, in our DFT code, 2 runs (127 to 128 atoms): 124 to 181 s each on 8 vCPUs (AMD EPYC, AMD EPYC 9755)."]}